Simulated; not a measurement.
{"formula": "SrFeCr2O8", "space_group": "C2/m", "property": "refractive index and optical absorption", "method": {"name": "r²SCAN+U by independent particles, moved to HSE06's gap, without excitons, local fields, phonons or spin–orbit coupling", "program": "dft", "known_error": "We have no test on magnets, and in our tests on 54 other crystals with direct gaps over 1.2 eV, it missed the refractive index measured below the gap by 3% on average."}, "notes": ["In a magnet one shift for all transitions is crude, and those within an ion's own shell, which colour many such crystals, are missing.", "The onsets share the error of HSE06's gap. In our tests on 44 magnetic insulators of 3d metals, HSE06 missed the measured gap, mostly an edge of absorption, by 0.7 eV on average, and was usually too wide.", "Coordinates of k are in the reciprocal axes of the conventional cell.", "The remaining notes are on the crystal's structure and ground state.", "In our tests on oxides, the gap in r²SCAN with a U missed measured ones by 0.5 eV on average, and was about as often too wide as too narrow.", "r²SCAN+U can choose the wrong magnetic order, or give one to a crystal that really has none.", "With a U, an order of the d orbitals can distort a crystal far more than it really does."], "caution": "Some of these results are doubtful; see the notes after them.", "structure": {"cell": {"a": 9.466, "b": 5.416, "c": 6.837, "beta": 91.35}, "sites": [["Sr", "2a", 0, 0, 0], ["Fe", "2c", 0, 0, 0.5], ["Cr", "4i", 0.3305, 0, 0.7696], ["O", "4i", 0.1614, 0, 0.699], ["O", "4i", 0.3387, 0, 0.0063], ["O", "8j", 0.0891, 0.2508, 0.3081]], "relaxed_in": "r²SCAN+U (U = 2.5 eV on Fe and 1 eV on Cr)", "starting_structure": "a calculated one from the Alexandria database"}, "values": {"refractive_index_at_long_wavelengths": 2.27, "electronic_permittivity": 5.16, "refractive_index_at_589_nm": 1.75, "refractive_index_at_589_nm_by_polarisation": {"nearly perpendicular to the ac plane": 1.44, "at 37° from c": 1.56, "at 38° from a": 2.25}, "birefringence_at_long_wavelengths": 0.234, "birefringence_at_589_nm": 0.801, "abbe_number": null, "onset_of_direct_absorption_at_1_per_μm_eV": 1.47, "onset_above_band_gap_eV": 0.09, "onset_of_direct_absorption_at_10_per_μm_eV": 1.72, "direct_absorption_at_589_nm_per_μm": 5.8, "efficiency_of_an_ideal_solar_cell_0.5_μm_thick_by_direct_absorption_percent": 22.0}, "ground_state": {"method": "r²SCAN+U", "program": "dft", "energy_above_hull_meV_per_atom": 74, "magnetic_order": "ferromagnetic", "kind_of_order_is_decided_in_this_method": false}, "notes_on_the_results": {"notes": ["Every transition is moved up by 0.50 eV, which makes the least direct gap 1.45 eV, as in HSE06. The band gap in HSE06 is 1.38 eV, and without phonons nothing is absorbed between the two.", "The transition across r²SCAN+U's least direct gap, at the zone-boundary point k = (0.5, 0.5, 0), is forbidden or nearly so: its Kane energy 2|p|²/m is under 0.01 eV. No transition at that point up to 3.0 eV higher has a mean Kane energy of 1 eV.", "Some polarisation reaches 1 per μm at 1.45 eV, but from 2.28 to 2.79 eV none does, and only at 3.09 eV do they all. The first polarisation lies along b and the last at 40° from a, 90° apart. In between, the strongest absorption falls back to 0.00 per μm, at 2.46 eV.", "Up to 8 eV, the mean ε₂, smoothed, has peaks of 4.1 at 1.8 eV, 5.2 at 4.1 eV, 6.9 at 5.3 eV and 3.4 at 7.6 eV.", "Light of 589 nm lies above the direct gap, so the index there is the real part of a complex one, which we haven't tested and which can change fast with the wavelength. The mean index rises by 0.0838 from 656 to 486 nm, for an Abbe number of 9.0, which doesn't count, since the crystal absorbs at or near those wavelengths.", "The mean indices, the absorption, its onsets and the efficiency are from n and k averaged over the three principal polarisations, whose permittivities are the eigenvalues of the complex tensor. The electronic permittivity is the mean of those eigenvalues in the static limit, and so needn't be the mean index squared. At 589 nm the three polarisations have indices of 1.44, 1.56 and 2.25, and coefficients 4πk/λ of 6.7, 10 and 0.13 per μm. The onsets that are given for single polarisations are for linear ones, which needn't be these. Where the polarisations differ much, a real film or powder can be far from their mean, depending on its grains' size and orientation.", "Sunlight (AM1.5G) offers 33.6 mA/cm² above the band gap of 1.38 eV, of which a film 500 nm thick on a mirror, with no reflection at its front, absorbs 22.2 by direct transitions. With only the radiative loss of a perfect absorber with that gap, a film's efficiency would be 22.0%.", "The remaining notes are on the crystal's structure and ground state.", "The crystal's relaxation began in space group P-3m1 with 12 atoms in the primitive cell, and didn't keep that symmetry.", "The magnetic order is undecided, since an order that lay near or below parallel spins in rougher runs has no final run on this structure."]}, "run_times": {"this_property": ["HSE06 single point with band energies (12 atoms, 48 k-points, bands at 10 k-points, spin-polarised): 66 s on 16 vCPUs (AMD EPYC).", "r²SCAN+U single point with independent-particle optics, 2 runs (12 atoms, 245 k-points, spin-polarised): 67 s (1 k-point for the optics, 37 empty bands) and 9.2 min (58 empty bands) on 16 vCPUs (AMD EPYC).", "Together these used 3.0 vCPU-hours."]}}